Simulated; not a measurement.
{"material": "Pd₂As on 3C-SiC(110)", "family": "contacts to silicon carbide", "design": {"semiconductor": "3C-SiC", "face": "(110)", "contact": "Pd2As"}, "name": "Pd₂As on 3C-SiC(110)", "semiconductor": "3C-SiC", "semiconductor_face": "(110)", "contact": "Pd2As", "contact_structure": "relaxed from COD 9012381", "contact_space_group": "Cmc2_1", "spin": "none, so any magnetic order is left out", "terminating_element": null, "segregated_element": null, "method": "Periodic cells of alternating semiconductor and contact, each with two interfaces and its own orientation of the contact, which takes the strain. The learned potential PET-MAD chose each cell's endings and arrangement. Our DFT code then relaxed all but the semiconductor's middle in r²SCAN (PAW, 480 eV). A barrier joins r²SCAN's Fermi level to the bulk's HSE06 band edges through the electrostatic potential in that middle, with spin–orbit coupling in the valence edge. It and the interface energy are means of the cell's two interfaces. The interface energy is against the bulk semiconductor and the strained contact, whose strain energy is the learned potential's, at the chemical potentials given, which are in the middle of any range that is left free, and against the pure element for any added atoms. That with no reservoir has each cell at the potentials that favour it least, of those that the two crystals allow. A relaxation has settled once its forces are under 0.12 eV/Å and the next step promises under 0.03 eV, or once they are under 0.35 eV/Å and two steps have gained under 0.03 eV.", "check_against_measurements": {"summary": "This method failed its comparison with measurements on such contacts. Against 8 published barriers of cleanly laid or reacted contacts on bare 6H-SiC, it was 0.39 eV off (root mean square), and 0.18 eV too high on average. Seven more, on oxygen-covered 3C-SiC, were 0.71 eV too low. Over all 15, the difference between two contacts was 0.51 eV off, which is worse than the 0.41 eV of predicting none, and had the right sign in only 12 of 23 pairs that differ by 0.2 eV or more. Most compounds, and interface energies, are unchecked. The calculated gaps are 0.11 to 0.14 eV under the measured ones in Hara's thesis (Kyoto University). So these values are this method's, and aren't known to be a real contact's.", "properties": {}}, "notes": ["arsenic's chemical potential is against its layers as r²SCAN relaxed them, which lie much further apart than in grey arsenic", "every interface is clean and at 0 K; the search lets the outer 3 to 4 Å of each crystal mix, which for a reactive metal can take up most or all of the contact, as that may be only 11 Å thick", "the search is short and can miss the lowest arrangement, and the barriers have no image lowering or band bending", "the k-mesh is shifted to leave out the zone's centre, so states at a band's very edge aren't sampled; a negative barrier means that the Fermi level lies in the band, and its size is rough", "VASP supplied the band edges' small steps from the k-mesh to the true extrema, and the spin–orbit shift"], "electron_barrier_eV": 0.72, "hole_barrier_eV": 1.5, "hse06_band_gap_eV": 2.22, "interface_energy_J_per_m2": 1.77, "interface_energy_with_no_reservoir_J_per_m2": 2.01, "values_are": "means over the cells", "cells_without_a_result": 0, "barrier_standard_error_eV": 0.19, "barrier_standard_error_is": "from the 0.27 eV by which such a contact's cells usually scatter", "chemical_potentials_against_the_elements_eV": {"Si": -0.36, "C": -0.36, "Pd": -0.28, "As": -0.57}, "cells": [{"contact_face": "(010)", "contact_strains_percent": [2.5, -2.2], "area_angstrom2": 67.0, "formula": "C71As26Pd53Si75", "electron_barrier_eV": 0.7, "hole_barrier_eV": 1.52, "interface_energy_J_per_m2": 1.69, "rough_electron_barriers_at_the_semiconductors_upper_and_lower_faces_from_the_field_in_its_middle_eV": [0.97, 0.42], "k_mesh": [4, 4, 1], "largest_force_eV_per_angstrom": 0.089, "relaxation_settled": true, "thickest_mixed_layer_angstrom": 1.0, "contact_atoms": 79, "contact_atoms_over_3.6_angstrom_from_the_semiconductors": 56, "structure_from_the_learned_potential": {"lattice_angstrom": [[-6.157, 4.354, 0.0], [-3.079, -8.707, 0.0], [-0.977, 1.253, 41.835]], "species": ["Pd", "Pd", "Pd", "As", "As", "As", "Pd", "Pd", "Pd", "Pd", "Pd", "Pd", "Pd", "Pd", "As", "As", "As", "Si", "Pd", "Si", "C", "Si", "Si", "C", "C", "C", "Si", "Si", "C", "C", "Si", "Si", "Si", "Si", "Si", "C", "C", "C", "Si", "C", "Si", "C", "Si", "C", "C", "C", "Si", "Si", "C", "C", "C", "C", "C", "Si", "Si", "Si", "Si", "Si", "Si", "C", "Si", "C", "Si", "C", "Si", "C", "Si", "C", "Si", "C", "Si", "C", "Si", "C", "Si", "C", "Si", "C", "Si", "C", "Si", "C", "Si", "C", "Si", "C", "Si", "C", "Si", "C", "Si", "C", "Si", "C", "Si", "C", "Si", "C", "Si", "C", "Si", "C", "Si", "C", "Si", "C", "Si", "C", "Si", "C", "Si", "C", "Si", "C", "Si", "C", "Si", "C", "Si", "C", "Si", "C", "Si", "C", "Si", "C", "Si", "C", "Si", "C", "Si", "C", "Si", "C", "Si", "C", "Si", "C", "Si", "C", "Si", "C", "Si", "C", "Si", "Si", "C", "C", "C", "C", "C", "Si", "C", "Si", "Si", "Si", "C", "Si", "C", "Si", "Pd", "Si", "C", "Si", "Si", "Pd", "Pd", "As", "Pd", "Pd", "As", "Pd", "Pd", "Pd", "Pd", "Pd", "Pd", "As", "As", "As", "As", "As", "As", "Pd", "Pd", "Pd", "Pd", "Pd", "Pd", "Pd", "Pd", "Pd", "As", "As", "As", "Pd", "Pd", "Pd", "Pd", "Pd", "Pd", "As", "As", "As", "Pd", "Pd", "Pd", "Pd", "Pd", "Pd", "Pd", "Pd", "Pd", "As", "As", "As", "As", "As", "As", "Pd", "Pd", "Pd", "Pd", "Pd", "Pd"], "cartesian_positions_angstrom": [[-5.106, -0.307, -16.62], [-2.496, 0.852, -16.21], [-2.819, -6.684, -16.036], [-3.074, -4.26, -16.173], [-6.435, 1.624, -16.103], [-6.394, -5.546, -15.961], [-5.737, 3.77, -15.216], [-3.45, -1.898, -15.156], [-6.346, -2.049, -14.929], [-4.63, 1.176, -13.854], [-1.241, -2.717, -13.784], [-4.403, -7.31, -13.688], [-2.801, -4.95, -13.683], [-6.295, -5.113, -13.591], [-8.026, -3.171, -13.57], [-4.651, -3.314, -13.557], [-2.874, -0.381, -13.34], [-6.351, -0.363, -13.276], [-6.13, 3.576, -12.292], [-4.49, 2.121, -11.619], [-6.184, -1.114, -11.547], [-4.576, -6.461, -11.507], [-1.604, -2.228, -11.526], [-6.12, -5.478, -11.473], [-3.052, -5.433, -11.506], [-3.122, -1.14, -11.496], [-4.657, -2.174, -11.476], [-7.736, -2.139, -11.434], [-4.632, 1.075, -10.052], [-4.62, -7.632, -10.017], [-3.076, -8.696, -10.029], [-6.162, 0.0, -10.024], [-6.156, -4.368, -10.011], [-3.081, -4.345, -10.022], [-3.08, 0.006, -10.013], [-1.532, -3.272, -10.001], [-4.625, -3.274, -9.987], [-7.683, -3.281, -9.976], [-4.614, 2.178, -8.491], [-6.155, 3.259, -8.498], [-4.615, -6.534, -8.465], [-6.157, -1.082, -8.477], [-1.541, -2.169, -8.466], [-3.081, -1.084, -8.477], [-6.156, -5.45, -8.466], [-3.08, -5.436, -8.474], [-4.621, -2.173, -8.453], [-7.698, -2.171, -8.449], [-4.619, 1.091, -6.947], [-1.541, -3.261, -6.933], [-4.615, -7.623, -6.931], [-4.62, -3.264, -6.924], [-7.695, -3.267, -6.926], [-3.076, -8.71, -6.937], [-6.157, -4.358, -6.925], [-6.159, 0.005, -6.929], [-3.08, -4.352, -6.927], [-3.079, 0.003, -6.93], [-4.62, -2.175, -5.383], [-6.156, -5.445, -5.389], [-4.617, 2.176, -5.392], [-6.159, -1.087, -5.392], [-1.541, -2.174, -5.387], [-3.078, -5.441, -5.391], [-4.616, -6.532, -5.387], [-3.081, -1.086, -5.392], [-7.697, -2.177, -5.384], [-6.156, 3.264, -5.396], [-3.079, 0.0, -3.848], [-4.618, -3.265, -3.848], [-6.157, -4.354, -3.848], [-4.618, 1.088, -3.848], [0.0, 0.0, -3.848], [-1.539, -3.265, -3.848], [-3.079, -4.354, -3.848], [-1.539, 1.088, -3.848], [-6.157, 0.0, -3.848], [-7.696, -3.265, -3.848], [-4.618, -6.531, -2.309], [-3.079, -1.088, -2.309], [-4.618, -2.177, -2.309], [-6.157, -5.442, -2.309], [-7.696, -2.177, -2.309], [-6.157, 3.265, -2.309], [-1.539, -2.177, -2.309], [-3.079, -5.442, -2.309], [-4.618, 2.177, -2.309], [-6.157, -1.088, -2.309], [-3.079, -4.354, -0.77], [-1.539, 1.088, -0.77], [-3.079, 0.0, -0.77], [-4.618, -3.265, -0.77], [-6.157, 0.0, -0.77], [-7.696, -3.265, -0.77], [0.0, 0.0, -0.77], [-1.539, -3.265, -0.77], [-6.157, -4.354, -0.77], [-4.618, 1.088, -0.77], [-1.539, -2.177, 0.77], [-3.079, -5.442, 0.77], [-4.618, -6.531, 0.77], [-3.079, -1.088, 0.77], [-4.618, 2.177, 0.77], [-6.157, -1.088, 0.77], [-7.696, -2.177, 0.77], [-6.157, 3.265, 0.77], [-4.618, -2.177, 0.77], [-6.157, -5.442, 0.77], [0.0, 0.0, 2.309], [-1.539, -3.265, 2.309], [-3.079, -4.354, 2.309], [-1.539, 1.088, 2.309], [-6.157, -4.354, 2.309], [-4.618, 1.088, 2.309], [-6.157, 0.0, 2.309], [-7.696, -3.265, 2.309], [-3.079, 0.0, 2.309], [-4.618, -3.265, 2.309], [-7.696, -2.177, 3.848], [-6.157, 3.265, 3.848], [-1.539, -2.177, 3.848], [-3.079, -5.442, 3.848], [-4.618, -2.177, 3.848], [-6.157, -5.442, 3.848], [-4.618, 2.177, 3.848], [-6.157, -1.088, 3.848], [-4.618, -6.531, 3.848], [-3.079, -1.088, 3.848], [-6.153, 0.003, 5.394], [-7.694, -3.274, 5.373], [0.0, -0.003, 5.389], [-1.54, -3.265, 5.384], [-3.078, 0.001, 5.408], [-4.618, -3.262, 5.384], [-6.153, -4.36, 5.404], [-4.615, 1.091, 5.388], [-3.081, -4.349, 5.38], [-1.537, 1.091, 5.394], [-7.701, -2.17, 6.895], [-6.153, 3.248, 6.914], [-4.617, -2.158, 6.917], [-3.079, -5.435, 6.907], [-1.53, -2.175, 6.923], [-6.162, -1.097, 6.927], [-4.612, -6.531, 6.941], [-4.617, 2.144, 6.968], [-6.158, -5.459, 6.969], [-3.069, -1.086, 6.976], [-7.708, -3.267, 8.405], [-4.61, -3.258, 8.411], [-1.508, -3.295, 8.448], [-3.074, -4.332, 8.438], [-4.642, 1.04, 8.471], [-6.129, 4.313, 8.475], [-6.172, -4.327, 8.491], [-6.134, -0.05, 8.503], [-4.608, -7.629, 8.486], [-3.093, 0.017, 8.564], [-3.057, -5.373, 9.941], [-7.819, -2.243, 9.982], [-5.033, 2.554, 9.964], [-1.24, -2.165, 9.904], [-6.223, -1.226, 10.032], [-4.768, -2.479, 10.11], [-4.37, -6.643, 10.075], [-3.03, -1.018, 10.843], [-5.825, -4.625, 10.887], [-3.162, 1.526, 11.498], [-2.926, -3.926, 11.533], [-9.105, -3.974, 11.192], [-6.618, -0.366, 11.797], [-6.742, 2.058, 12.164], [-8.057, -2.107, 12.889], [-4.859, -1.093, 13.341], [-4.965, -8.561, 13.328], [-4.372, 1.67, 13.696], [-4.73, -5.683, 13.343], [-5.881, -3.437, 13.244], [-2.684, -2.266, 13.511], [-8.605, -4.794, 13.52], [-5.553, -7.055, 15.435], [-5.741, 0.227, 15.419], [-2.734, -5.372, 14.973], [-3.334, -0.701, 15.683], [-6.663, -2.058, 15.46], [-3.133, -7.788, 15.507], [-0.731, -1.941, 15.123], [-4.148, -3.38, 15.176], [-6.732, -4.833, 15.364], [-4.532, 1.712, 17.018], [-1.688, -4.081, 16.91], [-4.333, -5.525, 17.039], [-2.612, -1.926, 17.658], [-5.674, -3.381, 17.451], [-8.769, -4.852, 17.548], [-5.023, -8.157, 17.842], [-5.205, -0.917, 17.858], [-8.078, -2.441, 17.913], [-6.616, 1.946, 18.986], [-3.66, -3.737, 19.097], [-6.561, -5.205, 18.972], [-4.166, 1.023, 19.463], [-7.319, -0.498, 19.419], [-4.174, -6.27, 19.518], [-3.015, -1.098, 19.972], [-6.167, -2.59, 20.04], [-3.055, -8.443, 19.962], [-5.389, -0.264, 21.461], [-2.403, -6.121, 21.525], [-5.374, -7.542, 21.487], [-4.859, 2.522, 21.331], [-1.809, -3.321, 21.283], [-4.964, -4.759, 21.443], [-4.155, -2.465, 21.81], [-7.275, -3.887, 22.013], [-1.068, -1.015, 21.931], [-4.209, 1.057, 23.417], [-7.203, -0.373, 23.343], [-4.203, -6.177, 23.462], [-4.938, -1.338, 23.995], [-8.041, -2.517, 24.226], [-1.912, 0.258, 24.092], [-2.405, -2.646, 23.886], [-5.688, -4.141, 24.106], [-8.543, -5.34, 23.928]]}, "structure_relaxed_in_r2scan": {"lattice_angstrom": [[-6.157, 4.354, 0.0], [-3.079, -8.707, 0.0], [-0.925, 1.254, 41.852]], "species": ["Pd", "Pd", "Pd", "As", "As", "As", "Pd", "Pd", "Pd", "Pd", "Pd", "Pd", "Pd", "Pd", "As", "As", "As", "Si", "Pd", "Si", "C", "Si", "Si", "C", "C", "C", "Si", "Si", "C", "C", "Si", "Si", "Si", "Si", "Si", "C", "C", "C", "Si", "C", "Si", "C", "Si", "C", "C", "C", "Si", "Si", "C", "C", "C", "C", "C", "Si", "Si", "Si", "Si", "Si", "Si", "C", "Si", "C", "Si", "C", "Si", "C", "Si", "C", "Si", "C", "Si", "C", "Si", "C", "Si", "C", "Si", "C", "Si", "C", "Si", "C", "Si", "C", "Si", "C", "Si", "C", "Si", "C", "Si", "C", "Si", "C", "Si", "C", "Si", "C", "Si", "C", "Si", "C", "Si", "C", "Si", "C", "Si", "C", "Si", "C", "Si", "C", "Si", "C", "Si", "C", "Si", "C", "Si", "C", "Si", "C", "Si", "C", "Si", "C", "Si", "C", "Si", "C", "Si", "C", "Si", "C", "Si", "C", "Si", "C", "Si", "C", "Si", "C", "Si", "C", "Si", "Si", "C", "C", "C", "C", "C", "Si", "C", "Si", "Si", "Si", "C", "Si", "C", "Si", "Pd", "Si", "C", "Si", "Si", "Pd", "Pd", "As", "Pd", "Pd", "As", "Pd", "Pd", "Pd", "Pd", "Pd", "Pd", "As", "As", "As", "As", "As", "As", "Pd", "Pd", "Pd", "Pd", "Pd", "Pd", "Pd", "Pd", "Pd", "As", "As", "As", "Pd", "Pd", "Pd", "Pd", "Pd", "Pd", "As", "As", "As", "Pd", "Pd", "Pd", "Pd", "Pd", "Pd", "Pd", "Pd", "Pd", "As", "As", "As", "As", "As", "As", "Pd", "Pd", "Pd", "Pd", "Pd", "Pd"], "cartesian_positions_angstrom": [[-5.168, -0.306, -16.576], [-2.598, 0.861, -16.148], [-2.872, -6.7, -16.039], [-3.114, -4.283, -16.208], [-6.521, 1.634, -16.08], [-6.428, -5.537, -15.939], [-5.694, 3.743, -15.218], [-3.427, -1.93, -15.178], [-6.406, -2.018, -14.907], [-4.671, 1.237, -13.824], [-1.263, -2.73, -13.774], [-4.409, -7.342, -13.703], [-2.856, -4.93, -13.696], [-6.291, -5.086, -13.566], [-8.09, -3.153, -13.578], [-4.681, -3.268, -13.585], [-2.936, -0.351, -13.337], [-6.341, -0.355, -13.25], [-6.116, 3.551, -12.281], [-4.487, 2.13, -11.582], [-6.18, -1.115, -11.541], [-4.569, -6.486, -11.52], [-1.602, -2.225, -11.526], [-6.109, -5.495, -11.453], [-3.048, -5.446, -11.507], [-3.114, -1.138, -11.497], [-4.651, -2.173, -11.482], [-7.729, -2.149, -11.443], [-4.628, 1.069, -10.038], [-4.62, -7.632, -10.005], [-3.076, -8.704, -10.034], [-6.16, -0.004, -10.013], [-6.148, -4.366, -10.007], [-3.078, -4.347, -10.028], [-3.073, 0.006, -10.005], [-1.529, -3.27, -9.999], [-4.62, -3.272, -9.987], [-7.676, -3.284, -9.976], [-4.613, 2.179, -8.482], [-6.151, 3.26, -8.488], [-4.616, -6.531, -8.468], [-6.156, -1.086, -8.471], [-1.533, -2.17, -8.464], [-3.077, -1.09, -8.47], [-6.154, -5.447, -8.46], [-3.077, -5.439, -8.473], [-4.618, -2.174, -8.456], [-7.695, -2.176, -8.452], [-4.615, 1.088, -6.94], [-1.539, -3.264, -6.931], [-4.613, -7.622, -6.931], [-4.618, -3.266, -6.926], [-7.694, -3.267, -6.923], [-3.074, -8.71, -6.937], [-6.157, -4.358, -6.924], [-6.156, 0.003, -6.929], [-3.078, -4.354, -6.929], [-3.075, 0.001, -6.928], [-4.618, -2.177, -5.385], [-6.156, -5.444, -5.388], [-4.617, 2.176, -5.39], [-6.156, -1.087, -5.392], [-1.538, -2.177, -5.387], [-3.077, -5.442, -5.39], [-4.615, -6.532, -5.387], [-3.078, -1.088, -5.391], [-7.696, -2.177, -5.384], [-6.156, 3.265, -5.395], [-3.079, 0.0, -3.848], [-4.618, -3.265, -3.848], [-6.157, -4.354, -3.848], [-4.618, 1.088, -3.848], [0.0, 0.0, -3.848], [-1.539, -3.265, -3.848], [-3.079, -4.354, -3.848], [-1.539, 1.088, -3.848], [-6.157, 0.0, -3.848], [-7.696, -3.265, -3.848], [-4.618, -6.531, -2.309], [-3.079, -1.088, -2.309], [-4.618, -2.177, -2.309], [-6.157, -5.442, -2.309], [-7.696, -2.177, -2.309], [-6.157, 3.265, -2.309], [-1.539, -2.177, -2.309], [-3.079, -5.442, -2.309], [-4.618, 2.177, -2.309], [-6.157, -1.088, -2.309], [-3.079, -4.354, -0.77], [-1.539, 1.088, -0.77], [-3.079, 0.0, -0.77], [-4.618, -3.265, -0.77], [-6.157, 0.0, -0.77], [-7.696, -3.265, -0.77], [0.0, 0.0, -0.77], [-1.539, -3.265, -0.77], [-6.157, -4.354, -0.77], [-4.618, 1.088, -0.77], [-1.539, -2.177, 0.77], [-3.079, -5.442, 0.77], [-4.618, -6.531, 0.77], [-3.079, -1.088, 0.77], [-4.618, 2.177, 0.77], [-6.157, -1.088, 0.77], [-7.696, -2.177, 0.77], [-6.157, 3.265, 0.77], [-4.618, -2.177, 0.77], [-6.157, -5.442, 0.77], [0.0, 0.0, 2.309], [-1.539, -3.265, 2.309], [-3.079, -4.354, 2.309], [-1.539, 1.088, 2.309], [-6.157, -4.354, 2.309], [-4.618, 1.088, 2.309], [-6.157, 0.0, 2.309], [-7.696, -3.265, 2.309], [-3.079, 0.0, 2.309], [-4.618, -3.265, 2.309], [-7.696, -2.177, 3.848], [-6.157, 3.265, 3.848], [-1.539, -2.177, 3.848], [-3.079, -5.442, 3.848], [-4.618, -2.177, 3.848], [-6.157, -5.442, 3.848], [-4.618, 2.177, 3.848], [-6.157, -1.088, 3.848], [-4.618, -6.531, 3.848], [-3.079, -1.088, 3.848], [-6.15, 0.01, 5.386], [-7.691, -3.271, 5.372], [0.005, 0.002, 5.384], [-1.538, -3.261, 5.381], [-3.072, 0.008, 5.407], [-4.613, -3.26, 5.38], [-6.15, -4.356, 5.406], [-4.61, 1.093, 5.387], [-3.078, -4.346, 5.377], [-1.532, 1.093, 5.392], [-7.691, -2.159, 6.885], [-6.147, 3.257, 6.907], [-4.607, -2.151, 6.906], [-3.07, -5.428, 6.904], [-1.523, -2.168, 6.914], [-6.151, -1.088, 6.91], [-4.599, -6.529, 6.94], [-4.611, 2.154, 6.964], [-6.146, -5.458, 6.971], [-3.062, -1.073, 6.974], [-7.694, -3.25, 8.387], [-4.598, -3.246, 8.401], [-1.503, -3.28, 8.442], [-3.07, -4.318, 8.433], [-4.635, 1.059, 8.476], [-6.096, 4.32, 8.469], [-6.165, -4.328, 8.503], [-6.131, -0.03, 8.474], [-4.578, -7.634, 8.473], [-3.076, 0.036, 8.556], [-3.046, -5.369, 9.935], [-7.8, -2.26, 9.986], [-5.044, 2.623, 9.975], [-1.228, -2.159, 9.893], [-6.21, -1.209, 9.988], [-4.756, -2.449, 10.084], [-4.311, -6.706, 10.089], [-3.014, -0.998, 10.829], [-5.814, -4.567, 10.92], [-3.092, 1.6, 11.516], [-2.99, -3.928, 11.532], [-8.97, -3.89, 11.345], [-6.544, -0.299, 11.7], [-6.786, 2.052, 12.169], [-7.975, -1.921, 12.92], [-5.051, -1.258, 13.38], [-4.969, -8.55, 13.348], [-4.468, 1.467, 13.83], [-4.704, -5.733, 13.373], [-6.014, -3.548, 13.298], [-2.77, -2.212, 13.473], [-8.611, -4.968, 13.595], [-5.565, -7.132, 15.434], [-5.801, 0.173, 15.54], [-2.782, -5.444, 15.05], [-3.422, -0.739, 15.628], [-6.702, -2.127, 15.585], [-3.151, -7.863, 15.517], [-0.83, -2.012, 15.213], [-4.141, -3.436, 15.15], [-6.766, -4.907, 15.399], [-4.548, 1.67, 17.099], [-1.735, -4.139, 16.985], [-4.46, -5.538, 17.059], [-2.695, -1.96, 17.602], [-5.765, -3.435, 17.538], [-8.776, -4.896, 17.577], [-5.018, -8.238, 17.764], [-5.2, -0.973, 17.872], [-8.23, -2.462, 17.961], [-6.658, 1.879, 19.011], [-3.655, -3.796, 19.119], [-6.617, -5.274, 19.068], [-4.208, 0.986, 19.53], [-7.357, -0.54, 19.485], [-4.225, -6.306, 19.555], [-3.0, -1.13, 19.949], [-6.208, -2.652, 20.004], [-3.169, -8.513, 19.977], [-5.428, -0.298, 21.433], [-2.445, -6.174, 21.523], [-5.466, -7.558, 21.534], [-4.966, 2.498, 21.412], [-1.868, -3.368, 21.338], [-4.997, -4.774, 21.47], [-4.193, -2.474, 21.792], [-7.305, -3.923, 22.021], [-1.151, -1.029, 21.974], [-4.259, 1.092, 23.484], [-7.209, -0.386, 23.383], [-4.217, -6.16, 23.474], [-4.917, -1.307, 23.985], [-8.071, -2.535, 24.224], [-1.966, 0.31, 24.162], [-2.368, -2.589, 23.905], [-5.707, -4.124, 24.132], [-8.623, -5.311, 24.001]]}}, {"contact_face": "(010)", "contact_strains_percent": [2.5, -2.2], "area_angstrom2": 67.0, "formula": "C71As26Pd55Si75", "electron_barrier_eV": 0.75, "hole_barrier_eV": 1.47, "interface_energy_J_per_m2": 1.85, "rough_electron_barriers_at_the_semiconductors_upper_and_lower_faces_from_the_field_in_its_middle_eV": [0.67, 0.83], "k_mesh": [4, 4, 1], "largest_force_eV_per_angstrom": 0.109, "relaxation_settled": true, "thickest_mixed_layer_angstrom": 0.0, "contact_atoms": 81, "contact_atoms_over_3.6_angstrom_from_the_semiconductors": 61, "structure_from_the_learned_potential": {"lattice_angstrom": [[-6.157, 4.354, 0.0], [-3.079, -8.707, 0.0], [-3.685, -0.716, 42.519]], "species": ["Pd", "Pd", "As", "As", "As", "Pd", "Pd", "As", "Pd", "Pd", "Pd", "Pd", "Pd", "As", "Pd", "Pd", "Pd", "Pd", "Si", "Si", "Si", "C", "Si", "C", "Si", "C", "Si", "C", "Si", "C", "Si", "C", "Si", "C", "C", "Si", "C", "Si", "Si", "Si", "C", "C", "Si", "C", "Si", "C", "C", "Si", "C", "C", "C", "Si", "Si", "C", "Si", "Si", "Si", "C", "Si", "C", "Si", "C", "Si", "C", "Si", "C", "Si", "C", "Si", "C", "Si", "C", "Si", "C", "Si", "C", "Si", "C", "Si", "C", "Si", "C", "Si", "C", "Si", "C", "Si", "C", "Si", "C", "Si", "C", "Si", "C", "Si", "C", "Si", "C", "Si", "C", "Si", "C", "Si", "C", "Si", "C", "Si", "C", "Si", "C", "Si", "C", "Si", "C", "Si", "C", "Si", "C", "Si", "C", "Si", "C", "Si", "C", "Si", "C", "Si", "C", "Si", "C", "Si", "C", "Si", "C", "Si", "C", "Si", "Si", "C", "C", "Si", "Si", "C", "C", "Si", "C", "C", "C", "Si", "C", "C", "Si", "Si", "Si", "Si", "C", "Si", "Si", "C", "C", "C", "Si", "Si", "Si", "Pd", "Pd", "Pd", "Pd", "Pd", "Pd", "As", "As", "As", "As", "As", "As", "Pd", "Pd", "Pd", "Pd", "Pd", "Pd", "Pd", "Pd", "Pd", "As", "As", "As", "Pd", "Pd", "Pd", "Pd", "Pd", "Pd", "As", "As", "As", "Pd", "Pd", "Pd", "Pd", "Pd", "Pd", "Pd", "Pd", "Pd", "As", "As", "As", "As", "As", "As", "Pd", "Pd", "Pd", "Pd", "Pd", "Pd", "Pd", "Pd", "Pd", "As", "As", "As", "Pd", "Pd", "Pd"], "cartesian_positions_angstrom": [[-4.148, -7.275, -16.351], [-4.513, -0.553, -16.026], [-6.648, 1.1, -15.849], [-3.994, -4.648, -15.838], [-3.879, 2.393, -15.742], [-7.597, -3.966, -15.487], [-1.676, -1.045, -15.075], [-6.156, -2.019, -14.774], [-2.348, -5.891, -14.633], [-3.889, -2.753, -14.122], [-5.154, -6.001, -14.06], [-4.796, 1.098, -13.688], [-1.385, -3.377, -13.556], [-2.73, -0.007, -13.158], [-6.198, -3.742, -12.961], [-3.256, -8.124, -13.019], [-6.227, -0.983, -12.31], [-3.059, -5.062, -12.188], [-4.476, -2.333, -11.643], [-7.831, -2.55, -11.681], [-4.654, 2.249, -11.594], [-6.181, -5.459, -11.547], [-1.468, -2.187, -11.546], [-3.014, -1.132, -11.518], [-4.688, -6.58, -11.551], [-6.167, 3.311, -11.541], [-6.149, -0.003, -10.078], [-4.615, 1.093, -10.05], [-6.152, -4.37, -10.032], [-4.613, -3.265, -10.002], [-3.087, -0.003, -10.01], [-1.548, 1.079, -9.99], [-0.019, -0.024, -9.994], [-1.514, -3.252, -9.979], [-7.715, -3.3, -9.977], [-3.056, -4.315, -9.984], [-6.157, -1.089, -8.506], [-4.616, -2.167, -8.476], [-4.619, 2.173, -8.485], [-7.694, -2.176, -8.484], [-3.079, -1.086, -8.467], [-6.157, -5.44, -8.468], [-4.627, -6.526, -8.467], [-3.078, -5.448, -8.481], [-1.532, -2.173, -8.451], [-6.157, 3.26, -8.448], [-4.619, -3.264, -6.936], [-6.158, -0.0, -6.947], [-4.618, 1.087, -6.938], [-4.616, -7.616, -6.926], [-7.695, -3.258, -6.932], [-3.078, 0.002, -6.928], [-6.16, -4.353, -6.931], [-1.542, -3.268, -6.922], [-3.079, -4.353, -6.93], [-3.076, -8.706, -6.923], [-4.617, -2.177, -5.39], [-6.159, -5.442, -5.389], [-4.618, 2.174, -5.392], [-6.155, -1.087, -5.398], [-1.539, -2.177, -5.385], [-3.08, -5.443, -5.39], [-4.62, -6.529, -5.387], [-3.078, -1.088, -5.389], [-7.694, -2.175, -5.39], [-6.156, 3.265, -5.385], [-3.079, 0.0, -3.848], [-4.618, -3.265, -3.848], [-6.157, -4.354, -3.848], [-4.618, 1.088, -3.848], [0.0, 0.0, -3.848], [-1.539, -3.265, -3.848], [-3.079, -4.354, -3.848], [-1.539, 1.088, -3.848], [-6.157, 0.0, -3.848], [-7.696, -3.265, -3.848], [-4.618, -6.531, -2.309], [-3.079, -1.088, -2.309], [-4.618, -2.177, -2.309], [-6.157, -5.442, -2.309], [-7.696, -2.177, -2.309], [-6.157, 3.265, -2.309], [-1.539, -2.177, -2.309], [-3.079, -5.442, -2.309], [-4.618, 2.177, -2.309], [-6.157, -1.088, -2.309], [-3.079, -4.354, -0.77], [-1.539, 1.088, -0.77], [-3.079, 0.0, -0.77], [-4.618, -3.265, -0.77], [-6.157, 0.0, -0.77], [-7.696, -3.265, -0.77], [0.0, 0.0, -0.77], [-1.539, -3.265, -0.77], [-6.157, -4.354, -0.77], [-4.618, 1.088, -0.77], [-1.539, -2.177, 0.77], [-3.079, -5.442, 0.77], [-4.618, -6.531, 0.77], [-3.079, -1.088, 0.77], [-4.618, 2.177, 0.77], [-6.157, -1.088, 0.77], [-7.696, -2.177, 0.77], [-6.157, 3.265, 0.77], [-4.618, -2.177, 0.77], [-6.157, -5.442, 0.77], [0.0, 0.0, 2.309], [-1.539, -3.265, 2.309], [-3.079, -4.354, 2.309], [-1.539, 1.088, 2.309], [-6.157, -4.354, 2.309], [-4.618, 1.088, 2.309], [-6.157, 0.0, 2.309], [-7.696, -3.265, 2.309], [-3.079, 0.0, 2.309], [-4.618, -3.265, 2.309], [-7.696, -2.177, 3.848], [-6.157, 3.265, 3.848], [-1.539, -2.177, 3.848], [-3.079, -5.442, 3.848], [-4.618, -2.177, 3.848], [-6.157, -5.442, 3.848], [-4.618, 2.177, 3.848], [-6.157, -1.088, 3.848], [-4.618, -6.531, 3.848], [-3.079, -1.088, 3.848], [-6.155, -0.003, 5.382], [-7.697, -3.266, 5.395], [-0.003, 0.005, 5.393], [-1.539, -3.273, 5.389], [-3.078, 0.007, 5.381], [-4.613, -3.279, 5.379], [-6.154, -4.355, 5.391], [-4.619, 1.096, 5.381], [-3.079, -4.368, 5.403], [-1.542, 1.095, 5.405], [-4.616, 2.204, 6.907], [-4.608, -2.187, 6.902], [-3.07, -1.097, 6.895], [-6.152, -1.107, 6.906], [-1.533, -2.175, 6.922], [-7.693, -2.186, 6.944], [-6.164, 3.288, 6.944], [-6.145, -5.423, 6.949], [-4.641, -6.545, 6.972], [-3.09, -5.472, 6.972], [-4.626, 1.084, 8.406], [-1.54, -3.31, 8.429], [-6.139, -0.017, 8.436], [-7.688, -3.277, 8.488], [-4.577, -3.226, 8.482], [-3.085, -4.356, 8.501], [-3.157, -0.076, 8.478], [-6.123, -4.334, 8.514], [-3.108, -8.693, 8.525], [-1.59, 1.06, 8.567], [-4.283, -1.856, 9.824], [-4.664, 2.258, 9.836], [-6.234, 3.19, 9.928], [-5.993, -1.053, 9.967], [-6.2, -5.416, 10.045], [-7.314, -2.343, 10.077], [-1.348, -2.47, 10.081], [-4.698, -6.505, 10.09], [-2.861, -5.224, 10.747], [-6.684, -3.982, 11.638], [-6.514, 0.325, 11.666], [-3.008, -2.503, 11.7], [-3.749, 1.695, 11.879], [-6.155, 3.244, 12.057], [-4.372, -7.757, 12.295], [-4.269, -0.536, 12.641], [-7.511, -1.902, 12.715], [-1.091, -2.816, 13.89], [-4.342, 2.983, 14.022], [-4.359, -4.117, 14.005], [-3.367, -6.379, 14.042], [-6.077, -0.678, 14.378], [-2.938, 0.874, 14.385], [-6.75, -3.452, 14.543], [-3.352, -1.926, 14.513], [-0.437, -0.484, 14.664], [-5.389, 1.639, 15.866], [-5.388, -5.544, 15.919], [-2.378, -4.271, 15.764], [-4.361, -7.753, 16.478], [-7.349, -1.969, 16.491], [-4.204, -0.46, 16.438], [-1.785, -1.632, 16.877], [-7.97, -4.442, 16.973], [-4.864, -2.904, 16.711], [-3.429, 1.448, 17.986], [-3.291, -5.962, 17.899], [-6.398, -0.059, 17.887], [-5.894, 2.348, 18.412], [-5.731, -4.806, 18.334], [-2.804, -3.45, 18.301], [-0.917, 0.177, 18.88], [-6.756, -2.643, 18.904], [-3.864, -1.241, 18.865], [-7.634, -5.051, 20.119], [-4.484, -3.524, 20.415], [-1.486, -2.137, 20.375], [-5.081, 0.881, 20.383], [-5.026, -6.304, 20.226], [-1.954, -4.893, 20.171], [-2.671, -7.227, 20.714], [-5.809, -1.393, 20.952], [-2.729, 0.08, 20.78], [-5.935, 2.278, 22.434], [-5.675, -5.026, 22.314], [-2.76, -3.583, 22.296], [-7.979, -4.214, 22.77], [-5.121, -2.686, 23.033], [-2.177, -1.252, 22.907], [-4.426, -7.222, 22.792], [-7.714, -1.416, 22.785], [-4.75, 0.184, 23.13], [-3.524, 2.585, 24.396], [-3.878, -4.895, 24.371], [-7.319, 0.822, 24.471], [-2.681, -7.131, 24.62], [-5.937, -1.141, 24.988], [-2.67, 0.334, 24.757], [-0.23, -0.893, 24.97], [-6.446, -3.554, 25.437], [-3.502, -2.049, 25.274]]}, "structure_relaxed_in_r2scan": {"lattice_angstrom": [[-6.157, 4.354, 0.0], [-3.079, -8.707, 0.0], [-3.755, -0.561, 42.596]], "species": ["Pd", "Pd", "As", "As", "As", "Pd", "Pd", "As", "Pd", "Pd", "Pd", "Pd", "Pd", "As", "Pd", "Pd", "Pd", "Pd", "Si", "Si", "Si", "C", "Si", "C", "Si", "C", "Si", "C", "Si", "C", "Si", "C", "Si", "C", "C", "Si", "C", "Si", "Si", "Si", "C", "C", "Si", "C", "Si", "C", "C", "Si", "C", "C", "C", "Si", "Si", "C", "Si", "Si", "Si", "C", "Si", "C", "Si", "C", "Si", "C", "Si", "C", "Si", "C", "Si", "C", "Si", "C", "Si", "C", "Si", "C", "Si", "C", "Si", "C", "Si", "C", "Si", "C", "Si", "C", "Si", "C", "Si", "C", "Si", "C", "Si", "C", "Si", "C", "Si", "C", "Si", "C", "Si", "C", "Si", "C", "Si", "C", "Si", "C", "Si", "C", "Si", "C", "Si", "C", "Si", "C", "Si", "C", "Si", "C", "Si", "C", "Si", "C", "Si", "C", "Si", "C", "Si", "C", "Si", "C", "Si", "C", "Si", "C", "Si", "Si", "C", "C", "Si", "Si", "C", "C", "Si", "C", "C", "C", "Si", "C", "C", "Si", "Si", "Si", "Si", "C", "Si", "Si", "C", "C", "C", "Si", "Si", "Si", "Pd", "Pd", "Pd", "Pd", "Pd", "Pd", "As", "As", "As", "As", "As", "As", "Pd", "Pd", "Pd", "Pd", "Pd", "Pd", "Pd", "Pd", "Pd", "As", "As", "As", "Pd", "Pd", "Pd", "Pd", "Pd", "Pd", "As", "As", "As", "Pd", "Pd", "Pd", "Pd", "Pd", "Pd", "Pd", "Pd", "Pd", "As", "As", "As", "As", "As", "As", "Pd", "Pd", "Pd", "Pd", "Pd", "Pd", "Pd", "Pd", "Pd", "As", "As", "As", "Pd", "Pd", "Pd"], "cartesian_positions_angstrom": [[-4.062, -7.302, -16.342], [-4.431, -0.714, -15.964], [-6.49, 0.931, -15.809], [-3.854, -4.822, -15.86], [-3.763, 2.442, -15.841], [-7.658, -3.987, -15.679], [-1.62, -1.072, -15.097], [-6.072, -2.241, -14.842], [-2.217, -6.007, -14.537], [-4.032, -3.133, -13.867], [-5.096, -6.107, -14.05], [-4.726, 1.171, -13.747], [-1.384, -3.345, -13.592], [-2.716, -0.027, -13.155], [-6.56, -3.95, -13.066], [-3.286, -8.211, -12.997], [-6.223, -0.999, -12.329], [-3.031, -5.091, -12.165], [-4.44, -2.309, -11.646], [-7.827, -2.537, -11.652], [-4.636, 2.219, -11.586], [-6.191, -5.462, -11.503], [-1.506, -2.221, -11.549], [-3.004, -1.097, -11.494], [-4.679, -6.554, -11.525], [-6.177, 3.258, -11.514], [-6.154, -0.013, -10.078], [-4.621, 1.08, -10.045], [-6.156, -4.354, -10.018], [-4.618, -3.255, -10.01], [-3.082, 0.01, -9.994], [-1.545, 1.091, -9.98], [-0.021, -0.021, -9.992], [-1.522, -3.266, -9.974], [-7.718, -3.298, -9.969], [-3.07, -4.326, -9.976], [-6.16, -1.092, -8.507], [-4.62, -2.165, -8.476], [-4.62, 2.176, -8.486], [-7.701, -2.174, -8.474], [-3.079, -1.086, -8.461], [-6.158, -5.436, -8.461], [-4.625, -6.52, -8.455], [-3.081, -5.444, -8.464], [-1.534, -2.172, -8.451], [-6.159, 3.26, -8.447], [-4.619, -3.261, -6.934], [-6.159, 0.0, -6.95], [-4.619, 1.087, -6.939], [-4.618, -7.618, -6.922], [-7.697, -3.259, -6.927], [-3.079, 0.001, -6.926], [-6.16, -4.349, -6.928], [-1.542, -3.267, -6.921], [-3.081, -4.349, -6.925], [-3.076, -8.704, -6.922], [-4.618, -2.175, -5.391], [-6.158, -5.441, -5.387], [-4.619, 2.176, -5.393], [-6.157, -1.086, -5.398], [-1.539, -2.177, -5.386], [-3.08, -5.441, -5.387], [-4.619, -6.529, -5.386], [-3.078, -1.088, -5.386], [-7.696, -2.174, -5.39], [-6.157, 3.265, -5.384], [-3.079, 0.0, -3.848], [-4.618, -3.265, -3.848], [-6.157, -4.354, -3.848], [-4.618, 1.088, -3.848], [0.0, 0.0, -3.848], [-1.539, -3.265, -3.848], [-3.079, -4.354, -3.848], [-1.539, 1.088, -3.848], [-6.157, 0.0, -3.848], [-7.696, -3.265, -3.848], [-4.618, -6.531, -2.309], [-3.079, -1.088, -2.309], [-4.618, -2.177, -2.309], [-6.157, -5.442, -2.309], [-7.696, -2.177, -2.309], [-6.157, 3.265, -2.309], [-1.539, -2.177, -2.309], [-3.079, -5.442, -2.309], [-4.618, 2.177, -2.309], [-6.157, -1.088, -2.309], [-3.079, -4.354, -0.77], [-1.539, 1.088, -0.77], [-3.079, 0.0, -0.77], [-4.618, -3.265, -0.77], [-6.157, 0.0, -0.77], [-7.696, -3.265, -0.77], [0.0, 0.0, -0.77], [-1.539, -3.265, -0.77], [-6.157, -4.354, -0.77], [-4.618, 1.088, -0.77], [-1.539, -2.177, 0.77], [-3.079, -5.442, 0.77], [-4.618, -6.531, 0.77], [-3.079, -1.088, 0.77], [-4.618, 2.177, 0.77], [-6.157, -1.088, 0.77], [-7.696, -2.177, 0.77], [-6.157, 3.265, 0.77], [-4.618, -2.177, 0.77], [-6.157, -5.442, 0.77], [0.0, 0.0, 2.309], [-1.539, -3.265, 2.309], [-3.079, -4.354, 2.309], [-1.539, 1.088, 2.309], [-6.157, -4.354, 2.309], [-4.618, 1.088, 2.309], [-6.157, 0.0, 2.309], [-7.696, -3.265, 2.309], [-3.079, 0.0, 2.309], [-4.618, -3.265, 2.309], [-7.696, -2.177, 3.848], [-6.157, 3.265, 3.848], [-1.539, -2.177, 3.848], [-3.079, -5.442, 3.848], [-4.618, -2.177, 3.848], [-6.157, -5.442, 3.848], [-4.618, 2.177, 3.848], [-6.157, -1.088, 3.848], [-4.618, -6.531, 3.848], [-3.079, -1.088, 3.848], [-6.157, -0.001, 5.38], [-7.699, -3.264, 5.394], [-0.005, 0.008, 5.391], [-1.54, -3.272, 5.388], [-3.077, 0.006, 5.378], [-4.614, -3.278, 5.376], [-6.156, -4.352, 5.39], [-4.619, 1.097, 5.386], [-3.081, -4.367, 5.403], [-1.545, 1.095, 5.402], [-4.619, 2.21, 6.911], [-4.606, -2.188, 6.898], [-3.072, -1.097, 6.888], [-6.151, -1.108, 6.899], [-1.534, -2.172, 6.916], [-7.699, -2.181, 6.943], [-6.164, 3.292, 6.939], [-6.15, -5.416, 6.947], [-4.646, -6.541, 6.962], [-3.096, -5.47, 6.967], [-4.632, 1.085, 8.408], [-1.539, -3.319, 8.415], [-6.138, -0.024, 8.428], [-7.696, -3.262, 8.492], [-4.573, -3.219, 8.48], [-3.086, -4.36, 8.502], [-3.16, -0.07, 8.466], [-6.131, -4.314, 8.509], [-3.112, -8.686, 8.514], [-1.594, 1.065, 8.552], [-4.276, -1.864, 9.841], [-4.671, 2.242, 9.857], [-6.247, 3.17, 9.887], [-5.991, -1.055, 9.964], [-6.207, -5.413, 10.02], [-7.32, -2.342, 10.095], [-1.34, -2.502, 10.063], [-4.704, -6.51, 10.074], [-2.896, -5.225, 10.746], [-6.689, -4.04, 11.665], [-6.458, 0.299, 11.653], [-2.963, -2.497, 11.706], [-3.739, 1.695, 11.898], [-6.214, 3.21, 11.999], [-4.334, -7.738, 12.234], [-4.223, -0.557, 12.631], [-7.499, -1.923, 12.68], [-1.056, -2.812, 13.901], [-4.246, 2.951, 14.097], [-4.361, -4.136, 14.162], [-3.341, -6.382, 14.059], [-6.072, -0.687, 14.359], [-2.835, 0.83, 14.383], [-6.746, -3.452, 14.504], [-3.32, -1.949, 14.493], [-0.34, -0.528, 14.636], [-5.322, 1.582, 15.909], [-5.406, -5.61, 15.978], [-2.309, -4.277, 15.817], [-4.266, -7.785, 16.459], [-7.289, -1.974, 16.479], [-4.146, -0.514, 16.413], [-1.76, -1.612, 16.84], [-7.941, -4.422, 16.916], [-4.86, -2.944, 16.676], [-3.398, 1.411, 18.038], [-3.311, -5.926, 17.925], [-6.42, -0.022, 17.952], [-5.815, 2.36, 18.403], [-5.732, -4.836, 18.392], [-2.721, -3.461, 18.347], [-0.825, 0.167, 18.863], [-6.776, -2.652, 18.876], [-3.883, -1.288, 18.826], [-7.591, -5.086, 20.19], [-4.497, -3.563, 20.401], [-1.466, -2.18, 20.331], [-5.041, 0.839, 20.409], [-4.985, -6.371, 20.276], [-1.95, -4.935, 20.237], [-2.651, -7.255, 20.763], [-5.823, -1.425, 20.956], [-2.694, 0.021, 20.709], [-5.939, 2.242, 22.441], [-5.744, -5.076, 22.285], [-2.795, -3.614, 22.372], [-8.024, -4.212, 22.801], [-5.135, -2.795, 23.026], [-2.154, -1.275, 22.867], [-4.399, -7.188, 22.874], [-7.691, -1.416, 22.859], [-4.851, 0.076, 23.121], [-3.528, 2.647, 24.429], [-3.815, -4.868, 24.476], [-7.298, 0.842, 24.549], [-2.655, -7.123, 24.71], [-5.912, -1.108, 25.086], [-2.765, 0.355, 24.62], [-0.223, -0.878, 24.987], [-6.445, -3.488, 25.485], [-3.537, -2.058, 25.275]]}}], "notes_on_the_results": {"notes": ["the search could add or remove atoms at the chemical potentials given, as if from a reservoir, and the interface energy includes what that gained; had the two crystals been their only source, with pure elements left over, the same cells would give 2.01 J/m², or less if those elements reacted in turn"]}, "run_times": ["structure search with the learned potential PET-MAD, 2 runs (225 to 227 atoms): 1,126 to 1,138 s each on 16 vCPUs (AMD EPYC).", "r²SCAN relaxation in our DFT code, 2 runs (225 to 227 atoms): 620 to 869 s each on 16 vCPUs (AMD EPYC).", "r²SCAN single point in our DFT code (225 atoms): 3,331 s on 16 vCPUs (Intel Xeon).", "r²SCAN single point in our DFT code (227 atoms): 420 s on 16 vCPUs (AMD EPYC)."]}